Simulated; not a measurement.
{"formula": "Ba3Mg4Ag4", "space_group": "Immm", "property": "orbital make-up of the electronic states", "method": {"name": "r²SCAN, with Löwdin's projections of the states", "program": "our DFT code", "known_error": "In our tests on 61 crystals, our DFT code and VASP agreed within 0.05 eV on a centre and 1 point on a share nine times in ten, but another choice of orbitals often changes a share by 10 to 60% of itself, and typically moves a centre by 0.1 eV, or by 0.3 for an early metal's d and 0.7 for a metal's p."}, "notes": ["Our DFT code projects the states on free atoms' orbitals, made orthogonal by Löwdin's method, and our own script averages over energy, so counts and shares are approximate.", "A shell's centre is the mean energy of the middle 80% of its filled states, over all its element's atoms, and its marks are the means around their 10% and 90% points. Its count includes its share of the bonds, so a formally empty shell has one too.", "Energies are from the Fermi level, and states are counted down to −12 eV, or −17 for Ba 5p. A shell may have gaps between its marks, so its centre is a mean and needn't be a level. Weight in a distant band can pull a mark far out, and the centre too.", "Densities of states are of both spins, and are converged to about 5%, except beside narrow peaks and in dips. Those at the Fermi level are averaged over about 0.1 eV, so beside a steep edge they take in its tail.", "The empty d shell of Ba is projected on for the shares, and not for the counts.", "The d shell of Ba is wide enough to take in part of the neighbours' states, so its weight at the Fermi level can be too high.", "These states are calculated without spin–orbit coupling, which would split Ba 5p."], "caution": "Some of these results are doubtful; see the notes after them.", "structure": {"cell": {"a": 4.671, "b": 8.46, "c": 15.98}, "sites": [["Ba", "2a", 0, 0, 0], ["Ba", "4j", 0.5, 0, 0.3783], ["Mg", "8l", 0, 0.3105, 0.3207], ["Ag", "4h", 0, 0.1975, 0.5], ["Ag", "4i", 0, 0, 0.221]], "relaxed_in": "r²SCAN", "starting_structure": "a calculated one from the Alexandria database"}, "values": {"filled_shells": {"Ba 5p": {"electrons_per_atom": 6.0, "centre_eV": -14.21, "lower_mark_eV": -14.4, "upper_mark_eV": -14.0}, "Ag 4d": {"electrons_per_atom": 9.9, "centre_eV": -5.11, "lower_mark_eV": -5.3, "upper_mark_eV": -4.9}}, "states_at_the_fermi_level_per_eV_per_atom": 0.55, "mean_states_per_eV_per_atom_in_ranges_from_the_fermi_level": {"−1.5 to 0 eV": 0.39, "−0.3 to 0 eV": 0.47, "0 to 0.3 eV": 0.7, "0 to 1.5 eV": 0.7}, "shares_at_the_fermi_level_percent": {"Ba 5d": 45, "Ag 4d": 2, "the rest": 53}, "states_at_the_fermi_level_per_eV_per_atom_of_its_element": {"Ba 5d": 0.92, "Ag 4d": 0.024}}, "ground_state": {"method": "r²SCAN", "program": "our DFT code", "energy_above_hull_meV_per_atom": 18, "magnetic_order": "none"}, "notes_on_the_results": {"notes": ["Within 1.5 eV of the Fermi level the density of states, per eV and atom and averaged over about 0.1 eV, is highest (0.96) at +1.05 eV. It stays above half of that from −0.08 to +1.33 eV. Within 1.5 eV of the Fermi level it is lowest (0.21) at the lower end of that range.", "The rest of the states lies in shells that aren't named, such as most elements' outer s, or in no orbital, as between the atoms. At the Fermi level it is so large that the named shells are a poor description. Most metals' empty p shells aren't projected on, so their neighbours' counts and shares take in part of that weight."]}, "run_times": {"this_property": ["Our DFT code, r²SCAN single point with density of states, 2 runs (11 atoms, 8×8×8 k-mesh, 15×15×15 k-mesh for the density of states): 88 to 99 s each on 16 vCPUs (AMD EPYC).", "Of these, the runs added for the analysis of the shells (methods run: r²SCAN) used 26 vCPU-minutes.", "Of these, the runs added for the analysis of the Fermi level (methods run: r²SCAN) used 23 vCPU-minutes.", "A calculation may also rest on runs that weren't added for it."]}}